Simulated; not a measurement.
{"case": "Sb in place of Si at the interface of β-Si₃N₄ on Si(111)", "method": "The results below are calculated by density functional theory, and not measured. Each follows the name of its functional. The learned potential PET-MAD relaxed 249 starting structures. From its lowest and displacements of the best, r²SCAN in our DFT code (PAW, 500 eV, Gaussian smearing of 0.1 eV) relaxed 26 to 0.02 eV/Å on a shifted 3×3 k-mesh, and gave the listed sites' values on 6×6. The slab has a dipole correction. Its two ends are held, at the distance that PET-MAD's relaxation or else the clean cell gave, unless r²SCAN's stress across it was over 0.3 GPa and so reset that. HSE06, also in our DFT code, ran on the whole cell at r²SCAN's structures. Its value is its difference from r²SCAN on 3×3, added to r²SCAN's. Taking that on 2×2 instead moves the energies and shifts that are given by up to 0.02 eV. Band edges are the bulk crystal's in the same functional, placed in the cell by the potential at its atoms. A site has spin only where a moment is given, but HSE06 also allows it on the others that have no wide gap. Nothing has spin–orbit coupling.", "check_against_measurements": "This method failed its check against measurements: at Si/SiO₂, r²SCAN missed six segregation energies from silicon's interior by 0.46 eV (root mean square), binding all five donors and acceptors 0.4 to 0.5 eV too weakly, and HSE06 did no better. Four energies that involve the oxide's interior put the dopant 2.5 to 4.6 eV too high there, and five potential steps missed measured changes in the band offset, mostly at unknown densities of dopant, by 1.06 eV, against 0.64 eV for guessing no change. No measurement tested the offsets themselves, which site is lowest, or any interface but SiO₂ on Si and on SiC.", "numerical_checks": "In 13 cases at insulators, r²SCAN single points in VASP came within 0.06 eV of our DFT code's for one segregation energy each and any shift, and a finer k-mesh moved those by up to 0.03 eV. A longer search found one lower site for that energy, of N by 0.18 eV, and a form of Se in Si that only a dense sheet can take.", "limits": "This is one ordered interface at 0 K, with one dopant atom in each cell. It has no steps, dislocations, vacancies, clusters or second phases, which can dominate a real sample, and nothing tests whether so much of the dopant would dissolve.", "interface": "Calculated figures here are r²SCAN's, unless another method is named. The slab has 32 Å of Si(111), at r²SCAN's lattice constant (a = 5.444 Å), under 14 Å of β-Si₃N₄. The β-Si₃N₄ is stretched by 1.2% in the plane. It is a (0001) film, with one cell on 2×2 of silicon's, and three more Si and two more N atoms join the two crystals. No bond dangles, and hydrogen closes both outer faces. The cell has six Si atoms that bond both to N and to the semiconductor, with which they are counted. They lie over 3.2 Å of height, and of them one has one N neighbour, two have two N neighbours and three have three N neighbours. Five N atoms each bridge two or three of them. The joint is strained, with Si–Si bonds of 2.29 to 2.52 Å and distorted angles, so a dopant can gain by easing it. Joints of 16 compositions were annealed by switching bonds under a model of springs. The learned potential PET-MAD picked and annealed eight fully bonded ones, and this was the lowest of those in r²SCAN, by 0.54 eV a cell. It is a model, and not a measured structure. It was relaxed in r²SCAN with its top free, and its outer atoms at both ends are held from then on. Two dozen coolings of 3 ps with PET-MAD, which began at 700 to 1900 K, all returned to it.", "definitions": "The segregation energy is that of the cell with Sb on the lowest site found at the interface, less that with it on the lowest found in one side's interior, both in place of Si. It is negative where the dopant prefers the interface, which reaches from about 4.0 Å under the boundary to 2.8 Å over it. The boundary is the height at which Si, below, meets β-Si₃N₄. The energies in sites count from that lowest site at the interface. Every cell is neutral and has one dopant, so in an interior too the dopants form a sheet. Its carriers can pass to the other side, 1 to 2 nm away, so that reference isn't a bulk crystal's at a set Fermi level. The shift, or potential step, is the rise that the dopant gives to the bands of β-Si₃N₄ against those of Si, from the electrostatic potential at each side's deep atoms. An offset is the edge of β-Si₃N₄ less that of Si. Sb was also tried in place of N or as an interstitial, with DFT only where the potential put that near the lowest. Sites that replace different atoms are compared at the chemical potentials that the crystals Si and Si₃N₄ set.", "warnings": ["There is no value at a lower density, so how far the results are from a lone dopant's is untested.", "Some of these results are doubtful; see the notes after them."], "dopant_density_in_1e14_per_cm2": 1.95, "segregation_energy_eV": {"from the interior of Si": {"r2SCAN": -0.45, "HSE06": -0.49}, "from the interior of β-Si₃N₄": {"r2SCAN": -6.02, "HSE06": -6.08}}, "potential_step_eV": {"r2SCAN": -0.02, "HSE06": 0.0}, "lowest_site_at_the_interface": {"relaxed_in": "r2SCAN", "place": "the third atomic layer of Si", "sort": "in place of Si", "height_over_the_boundary_A": -3.6, "neighbours": "4 Si at 2.53 to 2.76 Å", "replaces_atom": 5, "moment_muB": {"r2SCAN": 1.0}}, "partition_energy_eV": {"inside β-Si₃N₄ less inside Si": {"r2SCAN": 5.57, "HSE06": 5.6}}, "band_offsets_eV": {"r2SCAN": {"clean": {"valence": -1.01, "conduction": 3.31}, "doped": {"valence": -1.03, "conduction": 3.29}}, "HSE06": {"clean": {"valence": -1.31, "conduction": 3.44}, "doped": {"valence": -1.31, "conduction": 3.44}}}, "sites": [{"relaxed_in": "r2SCAN", "place": "the interior of Si", "sort": "in place of Si", "height_over_the_boundary_A": -15.3, "neighbours": "4 Si at 2.55 to 2.59 Å", "replaces_atom": 34, "counts_as_the_interface": false, "energy_eV": {"r2SCAN": 0.45, "HSE06": 0.49}}, {"relaxed_in": "r2SCAN", "place": "the sixth atomic layer of Si", "sort": "in place of Si", "height_over_the_boundary_A": -9.0, "neighbours": "4 Si at 2.55 to 2.61 Å", "replaces_atom": 20, "counts_as_the_interface": false, "energy_eV": {"r2SCAN": 0.43}, "raises_the_upper_ends_levels_against_the_lowers_by_eV": {"r2SCAN": -0.28}}, {"relaxed_in": "r2SCAN", "place": "the third atomic layer of Si", "sort": "in place of Si", "height_over_the_boundary_A": -3.6, "neighbours": "4 Si at 2.53 to 2.76 Å", "replaces_atom": 5, "moment_muB": {"r2SCAN": 1.0}, "counts_as_the_interface": true, "energy_eV": {"r2SCAN": 0.0, "HSE06": 0.0}, "potential_step_eV": {"r2SCAN": -0.02, "HSE06": 0.0}}, {"relaxed_in": "r2SCAN", "place": "the third atomic layer of Si", "sort": "in place of Si", "height_over_the_boundary_A": -3.6, "neighbours": "4 Si at 2.56 to 2.63 Å", "replaces_atom": 8, "moment_muB": {"r2SCAN": 1.0}, "counts_as_the_interface": true, "energy_eV": {"r2SCAN": 0.26}, "potential_step_eV": {"r2SCAN": -0.02}}, {"relaxed_in": "r2SCAN", "place": "the second atomic layer of Si", "sort": "in place of Si", "height_over_the_boundary_A": -2.9, "neighbours": "4 Si at 2.55 to 2.61 Å", "replaces_atom": 2, "moment_muB": {"r2SCAN": 1.0}, "counts_as_the_interface": true, "energy_eV": {"r2SCAN": 0.37}, "potential_step_eV": {"r2SCAN": -0.25}}, {"relaxed_in": "r2SCAN", "place": "the first atomic layer of Si", "sort": "in place of Si", "height_over_the_boundary_A": -2.6, "neighbours": "1 N at 2.37 Å and 3 Si at 2.55 to 2.68 Å", "replaces_atom": 4, "moment_muB": {"r2SCAN": 1.0}, "counts_as_the_interface": true, "energy_eV": {"r2SCAN": 0.08, "HSE06": 0.14}, "potential_step_eV": {"r2SCAN": 0.36, "HSE06": 0.38}}, {"relaxed_in": "r2SCAN", "place": "the interior of β-Si₃N₄", "sort": "in place of Si", "height_over_the_boundary_A": 6.3, "neighbours": "4 N at 2.01 to 2.06 Å", "replaces_atom": 116, "moment_muB": {"r2SCAN": 0.9}, "counts_as_the_interface": false, "energy_eV": {"r2SCAN": 6.02, "HSE06": 6.08}, "raises_the_upper_ends_levels_against_the_lowers_by_eV": {"r2SCAN": -0.54}}], "change_in_an_electrons_potential_energy": {"about": "In r²SCAN, with the dopant on that lowest site: the median over the other atoms in slices of 4 Å, against the deep atoms of Si.", "height_over_the_boundary_A": [-31, -26, -22, -18, -14, -9, -6, -2, 2, 6, 10, 13], "eV": [0.0, 0.0, 0.0, 0.0, 0.0, -0.02, -0.05, -0.06, -0.02, -0.02, -0.02, -0.01]}, "structures": {"about": "Cartesian positions in Å, both relaxed in r²SCAN. The doped one has the lowest site at the interface, and began from PET-MAD's relaxed structure. Atoms count from 1.", "cell": [[7.6995, 0.0, 0.0], [-3.8497, 6.668, 0.0], [0.0, 0.0, 61.1867]], "boundary_z": 39.87, "held_atoms": [73, 74, 75, 76, 77, 78, 79, 80, 81, 82, 83, 84, 141, 142, 143, 144, 145, 146, 147, 148, 149, 150, 151, 152, 153, 154, 155, 156, 157, 158, 159, 160], "clean": ["Si 3.750 6.502 36.898", "Si 1.834 3.256 37.128", "Si -1.884 3.463 36.876", "Si 4.065 0.422 37.295", "Si 0.085 4.709 36.473", "Si 3.756 4.308 36.188", "Si 5.876 1.226 36.055", "Si 1.916 1.044 36.370", "Si 0.034 4.540 34.046", "Si 3.810 4.381 33.852", "Si 5.803 1.128 33.760", "Si 1.950 1.069 33.980", "Si 3.827 2.180 33.062", "Si 1.927 5.553 33.076", "Si -1.929 5.529 33.172", "Si 0.065 2.290 33.196", "Si 3.839 2.201 30.722", "Si 1.928 5.550 30.732", "Si -1.918 5.542 30.802", "Si 0.041 2.255 30.815", "Si 0.018 0.019 30.022", "Si 1.936 3.336 29.940", "Si -1.910 3.323 30.006", "Si -0.007 6.646 29.961", "Si 0.014 0.008 27.652", "Si 1.931 3.332 27.596", "Si -1.912 3.328 27.642", "Si -0.001 6.655 27.609", "Si 0.001 4.437 26.823", "Si 3.866 4.452 26.853", "Si 5.783 1.106 26.852", "Si 1.930 1.107 26.827", "Si 0.003 4.440 24.470", "Si 3.862 4.448 24.491", "Si 5.783 1.108 24.491", "Si 1.929 1.107 24.473", "Si 3.858 2.223 23.704", "Si 1.933 5.554 23.701", "Si -1.920 5.554 23.686", "Si 0.004 2.217 23.690", "Si 3.857 2.222 21.344", "Si 1.932 5.554 21.342", "Si -1.921 5.554 21.332", "Si 0.004 2.219 21.334", "Si -3.846 6.665 20.548", "Si 1.930 3.332 20.555", "Si -1.921 3.331 20.549", "Si 3.856 -0.001 20.555", "Si -3.847 6.666 18.192", "Si 1.929 3.332 18.197", "Si -1.921 3.332 18.193", "Si 3.855 -0.001 18.197", "Si 0.004 4.444 17.411", "Si 3.853 4.443 17.407", "Si 5.778 1.110 17.407", "Si 1.929 1.110 17.410", "Si 0.003 4.444 15.053", "Si 3.852 4.444 15.051", "Si 5.777 1.110 15.050", "Si 1.928 1.110 15.052", "Si 3.852 2.222 14.265", "Si 1.927 5.556 14.265", "Si -1.923 5.556 14.266", "Si 0.002 2.222 14.266", "Si 3.851 2.222 11.908", "Si 1.926 5.556 11.908", "Si -1.924 5.556 11.909", "Si 0.001 2.222 11.909", "Si -3.849 6.668 11.123", "Si 1.925 3.334 11.122", "Si -1.924 3.334 11.123", "Si 0.001 6.668 11.123", "Si 0.000 0.000 8.771", "Si 1.925 3.334 8.771", "Si -1.925 3.334 8.771", "Si 3.850 0.000 8.771", "Si 0.000 4.445 7.985", "Si 3.850 4.445 7.985", "Si 5.775 1.111 7.985", "Si 1.925 1.111 7.985", "H 0.000 4.445 6.500", "H 3.850 4.445 6.500", "H 5.775 1.111 6.500", "H 1.925 1.111 6.500", "N -0.601 5.926 40.351", "Si 1.660 0.026 40.510", "Si -0.329 4.212 40.524", "Si 4.643 0.295 40.396", "N 1.841 1.785 40.520", "N -1.924 3.444 40.427", "N 2.351 6.130 40.413", "N 3.290 3.790 41.828", "Si 4.868 3.040 41.846", "Si 3.110 5.524 41.881", "Si 1.897 2.754 41.949", "N 4.636 1.298 41.854", "N -2.985 6.196 41.982", "N 0.486 3.797 42.011", "N -0.580 5.993 43.371", "Si 1.681 0.035 43.406", "Si -0.401 4.257 43.404", "Si 4.672 0.362 43.332", "N 1.861 1.775 43.391", "N -1.989 3.513 43.326", "N 2.256 6.024 43.329", "N 3.257 3.786 44.790", "Si 4.857 3.077 44.784", "Si 3.063 5.522 44.795", "Si 1.855 2.746 44.830", "N 4.685 1.336 44.786", "N -3.041 6.238 44.834", "N 0.427 3.757 44.846", "N -0.599 6.004 46.270", "Si 1.652 0.035 46.279", "Si -0.407 4.268 46.277", "Si 4.655 0.375 46.244", "N 1.832 1.775 46.274", "N -2.002 3.548 46.244", "N 2.226 6.023 46.242", "N 3.245 3.786 47.701", "Si 4.844 3.085 47.691", "Si 3.049 5.521 47.696", "Si 1.842 2.749 47.714", "N 4.672 1.344 47.695", "N -3.055 6.238 47.717", "N 0.419 3.768 47.722", "N -0.608 6.008 49.181", "Si 1.641 0.042 49.166", "Si -0.417 4.271 49.164", "Si 4.650 0.377 49.149", "N 1.816 1.782 49.157", "N -2.011 3.550 49.142", "N 2.221 6.024 49.141", "N 3.239 3.787 50.614", "Si 4.837 3.082 50.588", "Si 3.050 5.524 50.590", "Si 1.830 2.755 50.600", "N 4.668 1.338 50.598", "N -3.054 6.247 50.609", "N 0.404 3.774 50.611", "N -0.613 6.010 52.189", "Si 1.636 0.048 52.069", "Si -0.424 4.271 52.068", "Si 4.649 0.376 52.059", "N 1.835 1.779 52.029", "N -2.022 3.577 52.020", "N 2.199 6.006 52.019", "N 3.236 3.788 53.620", "Si 4.842 3.139 53.479", "Si 2.994 5.503 53.480", "Si 1.870 2.722 53.487", "N 4.684 1.425 53.425", "N -3.141 6.222 53.433", "N 0.465 3.716 53.435", "H 5.633 3.572 54.653", "H 2.220 5.972 54.652", "H 1.851 1.821 54.662", "H 4.389 0.978 54.283", "H -2.613 6.195 54.294", "H 0.223 4.189 54.295", "Si 3.565 6.655 39.203", "Si 0.991 2.719 39.279", "Si 5.759 2.483 38.946", "N -0.389 1.714 38.982", "N 4.589 1.159 38.896"], "doped": ["Si 3.691 6.410 36.888", "Si 1.825 3.081 37.057", "Si -2.036 3.290 36.794", "Si 3.990 0.457 37.483", "Sb -0.005 4.681 36.208", "Si 3.662 4.224 36.110", "Si 5.754 1.057 36.051", "Si 1.883 0.881 36.304", "Si -0.085 4.205 33.643", "Si 3.708 4.213 33.756", "Si 5.659 0.898 33.729", "Si 1.868 0.870 33.894", "Si 3.729 2.000 32.978", "Si 1.825 5.350 32.923", "Si -2.042 5.343 33.011", "Si -0.060 1.952 33.005", "Si 3.751 2.025 30.624", "Si 1.847 5.376 30.582", "Si -2.024 5.371 30.645", "Si -0.065 2.016 30.641", "Si -0.076 -0.184 29.814", "Si 1.840 3.146 29.830", "Si -2.003 3.140 29.877", "Si -0.097 6.477 29.838", "Si -0.069 -0.167 27.466", "Si 1.850 3.165 27.477", "Si -1.996 3.164 27.511", "Si -0.081 6.500 27.483", "Si -0.077 4.279 26.704", "Si 3.782 4.276 26.704", "Si 5.699 0.949 26.708", "Si 1.853 0.949 26.687", "Si -0.065 4.303 24.348", "Si 3.791 4.300 24.348", "Si 5.710 0.972 24.351", "Si 1.864 0.971 24.336", "Si 3.790 2.085 23.556", "Si 1.864 5.418 23.570", "Si -1.986 5.418 23.559", "Si -0.063 2.085 23.561", "Si 3.800 2.108 21.203", "Si 1.875 5.442 21.213", "Si -1.976 5.441 21.205", "Si -0.052 2.108 21.206", "Si -3.900 6.557 20.424", "Si 1.875 3.224 20.425", "Si -1.974 3.223 20.420", "Si 3.801 -0.112 20.423", "Si -3.889 6.580 18.069", "Si 1.886 3.247 18.069", "Si -1.963 3.247 18.066", "Si 3.812 -0.088 18.068", "Si -0.037 4.362 17.283", "Si 3.812 4.362 17.284", "Si 5.737 1.027 17.284", "Si 1.887 1.028 17.286", "Si -0.027 4.385 14.928", "Si 3.823 4.385 14.929", "Si 5.748 1.051 14.929", "Si 1.898 1.051 14.931", "Si 3.824 2.166 14.146", "Si 1.899 5.500 14.145", "Si -1.951 5.500 14.146", "Si -0.025 2.166 14.146", "Si 3.835 2.189 11.791", "Si 1.910 5.523 11.791", "Si -1.940 5.524 11.791", "Si -0.015 2.189 11.791", "Si -3.864 6.638 11.007", "Si 1.911 3.304 11.007", "Si -1.939 3.304 11.008", "Si -0.014 6.638 11.007", "Si 0.000 0.000 8.658", "Si 1.925 3.334 8.658", "Si -1.925 3.334 8.658", "Si 3.850 0.000 8.658", "Si 0.000 4.445 7.872", "Si 3.850 4.445 7.872", "Si 5.775 1.111 7.872", "Si 1.925 1.111 7.872", "H 0.000 4.445 6.387", "H 3.850 4.445 6.387", "H 5.775 1.111 6.387", "H 1.925 1.111 6.387", "N -0.587 5.986 40.381", "Si 1.661 0.064 40.507", "Si -0.302 4.274 40.526", "Si 4.646 0.369 40.438", "N 1.825 1.825 40.516", "N -1.895 3.516 40.435", "N 2.345 6.184 40.423", "N 3.301 3.833 41.820", "Si 4.885 3.099 41.853", "Si 3.112 5.568 41.883", "Si 1.907 2.795 41.943", "N 4.653 1.358 41.889", "N -2.980 6.235 41.981", "N 0.506 3.847 42.010", "N -0.568 6.036 43.377", "Si 1.690 0.072 43.404", "Si -0.384 4.301 43.407", "Si 4.684 0.406 43.350", "N 1.869 1.814 43.386", "N -1.974 3.561 43.335", "N 2.264 6.062 43.335", "N 3.269 3.818 44.790", "Si 4.870 3.113 44.790", "Si 3.074 5.554 44.796", "Si 1.866 2.778 44.830", "N 4.698 1.372 44.802", "N -3.031 6.270 44.832", "N 0.440 3.791 44.848", "N -0.589 6.031 46.273", "Si 1.661 0.061 46.278", "Si -0.396 4.295 46.281", "Si 4.665 0.401 46.251", "N 1.841 1.801 46.271", "N -1.992 3.577 46.252", "N 2.235 6.048 46.244", "N 3.252 3.805 47.702", "Si 4.852 3.105 47.696", "Si 3.057 5.539 47.696", "Si 1.849 2.767 47.716", "N 4.680 1.364 47.703", "N -3.047 6.257 47.714", "N 0.427 3.787 47.725", "N -0.603 6.020 49.183", "Si 1.646 0.054 49.165", "Si -0.412 4.283 49.167", "Si 4.655 0.388 49.150", "N 1.821 1.794 49.155", "N -2.006 3.563 49.147", "N 2.226 6.036 49.141", "N 3.241 3.793 50.615", "Si 4.839 3.087 50.589", "Si 3.052 5.529 50.589", "Si 1.833 2.760 50.602", "N 4.670 1.344 50.601", "N -3.052 6.254 50.607", "N 0.407 3.779 50.613", "N -0.613 6.010 52.189", "Si 1.636 0.048 52.069", "Si -0.424 4.271 52.068", "Si 4.649 0.376 52.059", "N 1.835 1.779 52.029", "N -2.022 3.577 52.020", "N 2.199 6.006 52.019", "N 3.236 3.788 53.620", "Si 4.842 3.139 53.479", "Si 2.994 5.503 53.480", "Si 1.870 2.722 53.487", "N 4.684 1.425 53.425", "N -3.141 6.222 53.433", "N 0.465 3.716 53.435", "H 5.633 3.572 54.653", "H 2.220 5.972 54.652", "H 1.851 1.821 54.662", "H 4.389 0.978 54.283", "H -2.613 6.195 54.295", "H 0.223 4.189 54.295", "Si 3.553 6.683 39.197", "Si 0.979 2.736 39.257", "Si 5.757 2.549 38.967", "N -0.408 1.740 38.961", "N 4.547 1.305 38.998"]}, "notes_on_the_results": {"warnings": ["In r²SCAN a site in the first atomic layer of Si is only 0.08 eV over the interface's lowest and gives a shift of +0.36 eV, so the shift hangs on which is taken."]}, "run_times": ["r²SCAN relaxation in our DFT code, 33 runs (165 to 166 atoms): 102 to 1,013 s each on 16 vCPUs (AMD EPYC, Intel Xeon).", "search of the dopant's sites with the learned potential PET-MAD (165 atoms): 567 s on 16 vCPUs (Intel Xeon).", "r²SCAN single point in our DFT code, 19 runs (2 to 165 atoms): 4 to 271 s each on 16 vCPUs (AMD EPYC).", "r²SCAN single point in our DFT code, 5 runs (165 atoms): 273 to 402 s each on 32 vCPUs (AMD EPYC).", "HSE06 single point in our DFT code, 6 runs (165 atoms): 73 to 291 s each on 16 vCPUs (AMD EPYC).", "HSE06 single point in our DFT code, 4 runs (165 atoms): 257 to 372 s each on 32 vCPUs (AMD EPYC).", "r²SCAN band edges of a bulk crystal in our DFT code, 4 runs (2 to 14 atoms): 4 to 10 s each on 16 vCPUs (AMD EPYC).", "HSE06 band edges of a bulk crystal in our DFT code, 2 runs (2 to 14 atoms): 6 to 14 s each on 16 vCPUs (AMD EPYC)."]}